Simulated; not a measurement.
{"formula": "CsNaFe2I8", "space_group": "P-3", "property": "band gap and magnetic moments under pressure", "method": {"name": "r²SCAN+U+rVV10 (U = 2.5 eV on Fe), from cells of slightly less and more volume with the shape and atoms relaxed, at 0 K", "program": "dft", "known_error": "In our tests of r²SCAN on nine mostly stiff crystals without moments, the gap's dE/d ln V was on average 1.0 eV from the measured one and its dE/dP 7 meV per GPa, though a soft crystal's error per GPa can be many times that, and those tests say nothing of a magnet's slopes."}, "notes": ["The slopes leave out spin–orbit coupling, which can change them.", "The remaining notes are on the crystal's structure and ground state.", "In our tests on five chlorides and bromides, the gap in r²SCAN with a U was up to 1.5 eV too narrow.", "With spin–orbit coupling a gap in r²SCAN+U+rVV10 is usually too narrow, so it needn't be nearer the real one than the gap without.", "r²SCAN+U+rVV10 can choose the wrong magnetic order, or give one to a crystal that really has none."], "caution": "Some of these results are doubtful; see the notes after them.", "values": {"gap_slope_with_pressure_meV_per_GPa": -78.0, "gap_slope_with_log_volume_eV": 0.95, "least_direct_gap_slope_with_log_volume_eV": 0.92, "log_moment_slope_with_log_volume": 0.08, "hydrostatic_bulk_modulus_GPa": 12.2}, "structure": {"cell": {"a": 7.32, "c": 10.537}, "sites": [["Cs", "1a", 0, 0, 0], ["Na", "1b", 0, 0, 0.5], ["Fe", "2d", "1/3", "2/3", 0.246], ["I", "2d", "1/3", "2/3", 0.0038], ["I", "6g", -0.006, 0.3396, 0.3199]], "relaxed_in": "r²SCAN+U+rVV10 (U = 2.5 eV on Fe)", "starting_structure": "a calculated one from the Alexandria database"}, "ground_state": {"method": "r²SCAN+U+rVV10", "program": "dft", "energy_above_hull_meV_per_atom": 46, "band_gap_eV": 1.6, "band_gap_with_spin_orbit_eV": 1.42, "magnetic_order": "antiferromagnetic"}, "notes_on_the_results": {"notes": ["With 2% less and more volume (steps of 0.02 in ln V), and the shape and atoms relaxed, in the same magnetic order, the pressure changes by +0.26 and −0.23 GPa, which is a bulk modulus of 12.2 GPa. Each 1% of volume changes a by 0.30% and c by 0.40%.", "The r²SCAN+U+rVV10 gap changes by −20 meV when squeezed and by +18 meV when stretched, so dE/d ln V is 0.95 eV and dE/dP is −78.0 meV per GPa.", "The least direct gap changes by −19 meV when squeezed and by +18 meV when stretched, so its dE/d ln V is 0.92 eV and its dE/dP is −75.6 meV per GPa.", "The integral of the spin density's size, which is 0.82 μB per atom, changes by −0.16% when squeezed and by +0.15% when stretched, so d ln m/d ln V is 0.08.", "A slope of under 1 eV in the volume is within the method's error, so even its sign is unsure.", "The remaining notes are on the crystal's structure and ground state.", "The ground state's band edges weren't searched for again with spin–orbit coupling, so its gap with that may be too wide."]}, "run_times": {"this_property": ["r²SCAN+U+rVV10 relaxation in a fixed cell, 9 runs (24 atoms, 40 k-points, spin-polarised): from 29 s (1 step) to 6.1 min (4 steps) on 16 vCPUs, summing to 27 min.", "r²SCAN+U+rVV10 single point with band energies, 3 runs (24 atoms, 40 k-points, bands at 29 k-points, spin-polarised): 39 to 56 s each on 16 vCPUs, summing to 2.3 min.", "Together these used 7.8 vCPU-hours."]}}